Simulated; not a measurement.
{"formula": "C10H6Cl6N2Zn", "space_group": "P-4b2", "property": "electric field gradients and quadrupole couplings", "method": {"name": "r²SCAN+rVV10", "program": "dft", "known_error": "In our tests on 74 crystals, 83 quadrupole couplings of various elements lay typically 10% from the measured ones, and within 25% four times in five, though small ones can be far off."}, "notes": ["The gradients are for atoms at rest. Vzz is the tensor's principal value of largest size. A coupling is the size of eQVzz/h, for the isotope's tabulated quadrupole moment Q (Stone, IAEA, INDC(NDS)-0833, 2021). A site's number counts its element's sites in the structure's order.", "Our tests had no ²H, and no ¹⁴N in a molecule. Where water or a CH₃, NH₃ or NH₄ group turns, a measured coupling is an average, and can be far smaller.", "The remaining notes are on the crystal's structure and ground state.", "The gap in r²SCAN+rVV10 is typically 20 to 30% too narrow, by our tests."], "caution": "Some of these results are doubtful; see the notes after them.", "structure": {"cell": {"a": 13.631, "c": 3.608}, "sites": [["Zn", "2c", 0, 0.5, 0], ["C", "4g", 0.2429, 0.7429, 0], ["C", "8i", 0.0908, 0.2957, 0.1033], ["C", "8i", 0.1618, 0.2228, 0.1107], ["N", "4g", 0.3873, 0.8873, 0], ["H", "4g", 0.1868, 0.6868, 0], ["H", "8i", 0.0159, 0.2812, 0.1857], ["Cl", "4h", 0.0876, 0.5876, 0.5], ["Cl", "8i", 0.1067, 0.8694, 0.7393]], "relaxed_in": "r²SCAN+rVV10", "starting_structure": "a measured one from the Crystallography Open Database"}, "values": {"sites": {"Zn": {"Vzz_1e21_V_per_m2": -3.86, "asymmetry": 0.31, "isotope": "67Zn", "quadrupole_coupling_size_MHz": 11.4, "highest_NQR_line_MHz": 3.35}, "C1": {"Vzz_1e21_V_per_m2": 3.24, "asymmetry": 0.34}, "C2": {"Vzz_1e21_V_per_m2": -2.58, "asymmetry": 1.0}, "C3": {"Vzz_1e21_V_per_m2": -3.3, "asymmetry": 0.54}, "N": {"Vzz_1e21_V_per_m2": -6.85, "asymmetry": 0.19, "isotope": "14N", "quadrupole_coupling_size_MHz": 3.38, "highest_NQR_line_MHz": 2.7}, "H1": {"Vzz_1e21_V_per_m2": 2.76, "asymmetry": 0.07, "isotope": "2H", "quadrupole_coupling_size_MHz": 0.191, "highest_NQR_line_MHz": 0.146}, "H2": {"Vzz_1e21_V_per_m2": 2.77, "asymmetry": 0.09, "isotope": "2H", "quadrupole_coupling_size_MHz": 0.191, "highest_NQR_line_MHz": 0.148}, "Cl1": {"Vzz_1e21_V_per_m2": -7.68, "asymmetry": 0.58, "Vzz_axis": "at right angles to c", "isotope": "35Cl", "quadrupole_coupling_size_MHz": 15.2, "highest_NQR_line_MHz": 8.0}, "Cl2": {"Vzz_1e21_V_per_m2": 36.4, "asymmetry": 0.1, "Vzz_axis": "towards a neighbouring C", "isotope": "35Cl", "quadrupole_coupling_size_MHz": 72.0, "highest_NQR_line_MHz": 36.0}}}, "ground_state": {"method": "r²SCAN+rVV10", "program": "dft", "energy_above_hull_meV_per_atom": 228, "magnetic_order": "none"}, "notes_on_the_results": {"notes": ["By Löwdin's projections, Cl1's p orbital along the axis of Vzz holds 1.95 electrons, and the two across it 1.87 each on average; Cl2's p orbital along the axis of Vzz holds 1.25 electrons, and the two across it 1.93 each on average. These counts move charge from anions to cations, so they compare only between sites with like neighbours, and to about 0.03 electron. In our tests such counts followed large changes of a gradient, but not always those of about 10%.", "Where the asymmetry is near 1, Vzz's sign and axis say little."]}, "run_times": {"this_property": ["r²SCAN+rVV10 single point with electric field gradients (50 atoms, 56 k-points): 35 s on 16 vCPUs (AMD EPYC).", "r²SCAN+rVV10 single point (50 atoms, 56 k-points): 36 s on 16 vCPUs (AMD EPYC).", "Together these used 19 vCPU-minutes."]}}